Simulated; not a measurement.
{"formula": "ScTi9N9", "space_group": "P-1", "property": "surface energy and work function", "of": {"face": "(0 1 0)", "terminations": ["Ti, with TiN at 0.58 Å beneath it as cut", "TiN, with TiN at 0.55 Å, TiN at 1.14 Å, TiN at 1.69 Å and ScN at 2.27 Å beneath it as cut"]}, "method": {"name": "r²SCAN on a slab", "program": "dft", "known_error": "In our r²SCAN tests, work functions were 0.2 eV too low on average and up to 0.7 (37 faces of 16 crystals), and five elements' mean surface energies within 21% of measurement; compounds' are untested."}, "notes": ["The surface stress is rough: in our test on one face of a metal, it went from 0.8 to 1.9 N/m with the mesh and the thickness.", "The cut breaks 44.3 Ti–Ti (2.92 to 3.10 Å), 26.6 Ti–N (2.09 to 2.13 Å) and 3.0 Sc–Ti (3.01 Å) bonds per nm², for the two new faces together.", "The slab's two sides differ, so its energy and stress are their means, and any pair of numbers is in the order of the terminations.", "The slab is bare and stoichiometric. A learned potential (PET-OMat) chose its cut and starting positions, from which r²SCAN relaxed it, with its middle held. A reconstruction may have been missed, and no other thickness was tried."], "values": {"mean_surface_energy_J_per_m2": 2.86, "work_function_eV": [3.78, 3.52], "mean_tensile_surface_stress_averaged_over_directions_N_per_m": 0.3, "outer_atoms_move_out_from_slab_middle_A": [{"Ti": -0.21}, {"Ti": -0.2, "N": -0.16}]}, "structure": {"cell": {"a": 5.2, "b": 6.016, "c": 6.737, "alpha": 77.11, "beta": 75.06, "gamma": 73.17}, "sites": [["Sc", "1a", 0, 0, 0], ["Ti", "1c", 0, 0.5, 0], ["Ti", "2i", 0.1864, 0.297, 0.6015], ["Ti", "2i", 0.1913, 0.8074, 0.6059], ["Ti", "2i", 0.3924, 0.6034, 0.1905], ["Ti", "2i", 0.3968, 0.1009, 0.2067], ["N", "1f", 0.5, 0, 0.5], ["N", "2i", 0.098, 0.4005, 0.3006], ["N", "2i", 0.1016, 0.8974, 0.3066], ["N", "2i", 0.3065, 0.2051, 0.8962], ["N", "2i", 0.3067, 0.6933, 0.8984]], "relaxed_in": "r²SCAN", "starting_structure": "a calculated one from the Materials Project", "slab": {"atoms": 38, "thickness_A": 11.4, "surface_cell": {"a": 5.2, "b": 6.74, "gamma": 104.9}}}, "ground_state": {"method": "r²SCAN", "program": "dft", "energy_above_hull_meV_per_atom": 18, "magnetic_order": "none"}, "notes_on_the_results": {"notes": ["Another cut of this face gives 2.86 J/m²."]}, "run_times": {"this_property": ["The learned potential PET-OMat, first guess at the structure, which DFT may not use (19 atoms): 9 s on 4 vCPUs (Intel Xeon).", "The learned potential PET-OMat, screening and relaxations of candidate slabs, 4 runs: from 49 s (at most 200 atoms, 2 faces) to 2.7 min (at most 112 atoms, 19 faces) on 16 vCPUs, summing to 6.7 min.", "r²SCAN relaxation in a fixed cell (95 atoms, 16 k-points, cell with vacuum, 6 steps): 2.0 min on 16 vCPUs (AMD EPYC).", "r²SCAN single point, 2 runs: 4 s (19 atoms, 1,116 k-points) and 5 s (95 atoms, 36 k-points, cell with vacuum) on one H100 GPU.", "r²SCAN relaxation in a fixed cell, 4 runs (cell with vacuum): from 54 s (38 atoms, 42 k-points, 5 steps) to 2.4 min (76 atoms, 28 k-points, 6 steps) on 16 vCPUs, summing to 6.4 min.", "r²SCAN single point, 8 runs: from 52 s (19 atoms, 1,089 k-points) to 2.1 min (38 atoms, 660 k-points) on 16 vCPUs (AMD EPYC), summing to 12 min.", "Together these used 7.4 vCPU-hours and 10 s of an H100.", "These runs were for 5 cuts of its faces together."]}}